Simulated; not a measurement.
{"material": "P6₃/mmc V₂AlC(0001) on Fd-3m LaMg₂(111)", "family": "joints between two conductors", "design": {"substrate": "LaMg2", "film": "V2AlC", "fit": 1}, "method": "One abrupt interface between two stoichiometric slabs in vacuum, at 0 K, with the film strained to the substrate. Indices are on the axes of each space group's standard setting. Each crystal was relaxed beforehand in r²SCAN+rVV10 in VASP. The learned potential PET-MAD ranked its faces and endings, and with D3 chose the arrangement, and but for magnetic metals and some other magnets set the film's thinning and inner displacements and each slab's far face, which DFT holds as they are. r²SCAN+rVV10 in our DFT code (PAW, 480 eV, dipole correction) relaxed up to 6 Å on each side of the interface, and the same atoms of each slab alone, for up to three pairs of endings. The values are those of the pair with the highest work of separation less the cost of its two cuts, which is the potential's less what the bare slabs gain in DFT.", "check_against_measurements": {"summary": "The works were compared with published values for 30 pairs. The 6 pairs of solid elements, whose values rest on estimated surface energies, were 0.27 J/m² off (root mean square), but the 24 of a metal on a carbide, nitride or boride, mostly measured as liquid drops and then raised by 28% (the median by which the solid metals' calculated surface energies exceed their liquids' measured surface tensions), were 1.3 J/m² too high on average, and their differences hardly beat predicting none (1.15 against 1.26 J/m²). The work functions of 41 faces, nearly all of elements, were 0.31 eV off, and 0.11 eV too low on average. Works between other compounds, and the distance, are unchecked. About a fifth of the library was added after this comparison: most of its magnets, ordered alloys and semimetals, every crystal of over 24 atoms, and those with Pr, Nd or a noble gas.", "properties": {"work of separation": {"bar": "missed, with an error in a change of 1.18 J/m², against a bar of 0.45 and 1.44 for predicting no change", "least_change_taken_as_resolved": "1.45 J/m²"}, "contact potential": {"bar": "missed, with an error in a change of 0.41 eV, against a bar of 0.30 and 0.82 for predicting no change", "least_change_taken_as_resolved": "0.45 eV"}}}, "warnings": ["Nothing tests how far the two crystals would react in time, or whether this interface could be grown. Other faces, endings or oxygen contents can give very different values."], "substrate": {"formula": "LaMg2", "space_group": "Fd-3m", "lattice_lengths_A": [8.759, 8.759, 8.759], "face": "(111)", "cells_in_the_ending": 1, "outer_planes_before_relaxing": "La, Mg at 0.6 Å, La at 1.3 Å", "on_the_relaxed_bare_face": "each element's outermost atom lies at a depth of 0.0 Å for La and 0.4 Å for Mg", "bare_work_function_eV": 3.12}, "film": {"formula": "V2AlC", "space_group": "P6_3/mmc", "lattice_lengths_A": [2.88, 2.88, 13.097], "face": "(0001)", "cells_in_the_ending": 1, "outer_planes_before_relaxing": "V, C at 1.1 Å, V at 2.3 Å", "on_the_relaxed_bare_face": "each element's outermost atom lies at a depth of 0.0 Å for V, 1.0 Å for C and 4.2 Å for Al", "note": "The lattice lengths are the unstrained crystal's, and the bare levels the strained film's.", "bare_work_function_eV": 4.79}, "fit": "13 cells of V₂AlC(0001) on 3 of LaMg₂(111), with [7-5-20] along [1-21], in 99.7 Å² and 158 atoms; the film is strained by +3.3% and +3.3% in the plane and −2.1% along its normal", "values": {"work_of_separation_J_per_m2": 2.7, "shortest_distance_across_A": 2.37, "contact_potential_eV": 1.68}, "standard_errors": {"work_of_separation_J_per_m2": 0.04, "contact_potential_eV": 0.37, "shortest_distance_across_A": 0.15}, "definitions": {"work_of_separation_J_per_m2": "The energy to part the interface into two relaxed slabs, with the film still strained.", "shortest_distance_across_A": "The shortest distance between an atom of the substrate and one of the film.", "contact_potential_eV": "The film's work function less the substrate's, on the bare faces that join.", "standard_errors": "Rough allowances for tied endings, a field in a slab, charge in r²SCAN's bands or a semimetal's gap on the k-mesh. They aren't statistical, and leave out the method's own error."}, "search": ["the learned potential PET-MAD, with D3's dispersion, relaxed 64 placings of 4 pairs of endings, and has a work of separation of 3.17 J/m² for this one", "LaMg₂ ends, before relaxing and in one cell of its face, in La, Mg at 0.6 Å, La at 1.3 Å", "V₂AlC ends, before relaxing and in one cell of its face, in V, C at 1.1 Å, V at 2.3 Å"], "other_endings": ["in the same DFT with LaMg₂ ending in Mg₃, La at 1.9 Å, Mg at 2.5 Å, which ranks 0.06 J/m² behind: contact potential +0.94 eV and work of separation 2.63 J/m², with a bare work function of 3.85 eV for LaMg₂ and V–Mg nearest across (its joined cell's furthest atom, of La, moved 0.52 Å)", "in the same DFT with V₂AlC ending in Al, V at 2.1 Å, which ranks 0.44 J/m² behind: contact potential +1.09 eV and work of separation 2.22 J/m², with a bare work function of 4.21 eV for V₂AlC and Al–Mg nearest across (its joined cell's furthest atom, of La, moved 0.57 Å)", "another pair of endings ties with the first, in this ranking or in the potential's alone, so its values could have come first"], "bonding": "shortest distance across 2.37 Å (V–La, the film's atom first); contacts within 1.17 times their covalent radii and 0.7 Å of both atoms' shortest: V–La 13.0 per nm² at 2.37–3.48 Å, V–Mg 6.0 per nm² at 2.77–3.09 Å, C–La 1.0 per nm² at 3.29 Å", "structure": {"cell_A": [[0.0, 10.727, 0.0], [-9.29, -5.364, 0.0], [0.0, 0.0, 40.32]], "symbols": "Mg Mg Mg La Mg La Mg Mg Mg La Mg La Mg Mg Mg La Mg La Mg Mg Mg La Mg La Mg Mg Mg La Mg La Mg Mg Mg La Mg La Mg Mg Mg La Mg La Mg Mg Mg La Mg La Mg Mg Mg La Mg La Al V C V Al V C V Al V C V Al V C V Al V C V Al V C V Al V C V Al V C V Al V C V Al V C V Al V C V Al V C V Al V C V Al V C V Al V C V Al V C V Al V C V Al V C V Al V C V Al V C V Al V C V Al V C V Al V C V Al V C V Al V C V Al V C V", "substrate_atoms": 54, "positions_from_the_learned_potential_A": [[-4.66, 2.68, 7.24], [-7.75, 2.68, 7.24], [-3.11, -0.01, 7.24], [-6.21, -0.0, 9.03], [-6.2, 3.57, 9.69], [-3.1, 1.79, 10.24], [-7.74, 4.47, 12.16], [-4.65, 4.47, 12.16], [-6.19, 1.79, 12.16], [-3.1, 1.79, 14.06], [-6.19, 0.0, 14.69], [-6.18, 3.58, 15.34], [-1.57, 0.89, 17.18], [-4.58, 0.91, 17.12], [-3.09, 3.53, 17.14], [-6.09, 3.65, 19.36], [-3.21, 1.74, 19.9], [-6.17, 0.02, 19.87], [-7.76, -2.68, 7.24], [-1.56, 2.68, 7.24], [-6.21, 5.35, 7.24], [-0.01, -0.0, 9.03], [-0.01, 3.57, 9.69], [-6.2, -3.57, 10.24], [-1.55, 4.47, 12.16], [-7.74, -0.89, 12.16], [-9.29, -3.58, 12.16], [-6.19, -3.58, 14.06], [0.0, 0.0, 14.69], [-0.0, 3.6, 15.33], [-4.7, 6.3, 17.11], [-7.74, -4.44, 17.17], [-6.21, -1.83, 17.12], [-0.11, 3.61, 19.38], [-6.23, -3.41, 19.9], [-9.28, 5.34, 20.06], [-1.57, 8.04, 7.24], [-4.65, -2.68, 7.24], [-0.01, 5.35, 7.24], [-3.11, 5.36, 9.03], [-3.1, 8.93, 9.69], [-0.01, 7.15, 10.24], [-4.65, -0.89, 12.16], [-1.55, 9.83, 12.16], [-3.1, 7.15, 12.16], [0.0, 7.15, 14.06], [-3.1, 5.36, 14.69], [-3.1, -1.79, 15.33], [-7.76, 0.93, 17.12], [-1.49, 6.29, 17.12], [-9.26, 3.56, 17.16], [-3.07, 8.79, 19.36], [-9.14, 1.71, 19.89], [-3.12, 5.47, 19.9], [-6.18, -0.04, 33.08], [-4.99, 1.2, 30.91], [-6.66, 1.62, 29.83], [-6.18, -0.03, 28.74], [-4.98, 1.2, 26.61], [-6.18, -0.03, 24.46], [-6.66, 1.6, 23.38], [-4.98, 1.25, 22.31], [-3.33, 0.79, 33.08], [-2.13, 2.03, 30.91], [-3.8, 2.44, 29.83], [-3.32, 0.79, 28.74], [-2.13, 2.03, 26.61], [-3.33, 0.8, 24.49], [-3.76, 2.43, 23.39], [-2.06, 2.05, 22.35], [-4.04, -2.1, 33.08], [-2.84, -0.86, 30.91], [-4.51, -0.44, 29.83], [-4.03, -2.1, 28.74], [-2.84, -0.86, 26.61], [-4.05, -2.09, 24.47], [-4.52, -0.43, 23.38], [-2.86, -0.79, 22.31], [-0.47, 1.61, 33.08], [-8.56, -2.51, 30.91], [-0.94, 3.27, 29.83], [-0.46, 1.62, 28.74], [-8.56, -2.51, 26.61], [-0.45, 1.64, 24.49], [-0.89, 3.28, 23.38], [-8.49, -2.53, 22.3], [-1.18, 9.45, 33.08], [-9.28, 5.33, 30.91], [-1.65, 0.38, 29.83], [-1.18, 9.46, 28.74], [-9.27, 5.33, 26.61], [-1.19, 9.45, 24.49], [-1.68, 0.4, 23.43], [-9.27, 5.33, 22.49], [-1.9, 6.57, 33.08], [-0.7, 7.81, 30.91], [-2.37, 8.22, 29.83], [-1.89, 6.57, 28.74], [-0.7, 7.8, 26.61], [-1.9, 6.57, 24.47], [-2.4, 8.25, 23.38], [-0.76, 7.85, 22.34], [-6.9, -2.92, 33.08], [-5.7, -1.68, 30.91], [-7.37, -1.27, 29.83], [-6.89, -2.92, 28.74], [-5.7, -1.69, 26.61], [-6.88, -2.91, 24.48], [-7.35, -1.27, 23.37], [-5.67, -1.7, 22.31], [-7.61, 4.92, 33.08], [-6.42, 6.16, 30.91], [-8.09, -4.16, 29.83], [-7.61, 4.92, 28.74], [-6.41, 6.15, 26.61], [-7.59, 4.9, 24.49], [-8.04, -4.14, 23.42], [-6.42, 6.09, 22.34], [-8.33, 2.03, 33.08], [-7.13, 3.27, 30.91], [-8.8, 3.68, 29.83], [-8.32, 2.03, 28.74], [-7.13, 3.27, 26.61], [-8.32, 2.02, 24.48], [-8.8, 3.64, 23.42], [-7.18, 3.22, 22.3], [-9.04, -0.86, 33.08], [-7.85, 0.38, 30.91], [-0.22, 6.16, 29.83], [-9.04, -0.86, 28.74], [-7.84, 0.38, 26.61], [-9.02, -0.85, 24.46], [-0.23, 6.19, 23.39], [-7.88, 0.37, 22.31], [-4.75, 5.74, 33.08], [-3.56, 6.98, 30.91], [-5.23, 7.39, 29.83], [-4.75, 5.74, 28.74], [-3.56, 6.98, 26.61], [-4.74, 5.73, 24.47], [-5.25, 7.37, 23.39], [-3.6, 7.04, 22.35], [-5.47, 2.85, 33.08], [-4.27, 4.09, 30.91], [-5.94, 4.51, 29.83], [-5.46, 2.86, 28.74], [-4.27, 4.09, 26.61], [-5.46, 2.84, 24.46], [-5.95, 4.46, 23.37], [-4.29, 4.04, 22.33], [-2.61, 3.68, 33.08], [-1.41, 4.92, 30.91], [-3.08, 5.33, 29.83], [-2.6, 3.68, 28.74], [-1.41, 4.92, 26.61], [-2.59, 3.69, 24.47], [-3.08, 5.33, 23.36], [-1.36, 4.93, 22.33]], "relaxed_positions_A": [[-4.66, 2.68, 7.24], [-7.75, 2.68, 7.24], [-3.11, -0.01, 7.24], [-6.21, -0.0, 9.03], [-6.2, 3.57, 9.69], [-3.1, 1.79, 10.24], [-7.74, 4.47, 12.16], [-4.65, 4.47, 12.16], [-6.19, 1.79, 12.16], [-3.1, 1.79, 14.06], [-6.19, 0.0, 14.69], [-6.18, 3.6, 15.36], [-1.56, 0.89, 17.22], [-4.59, 0.91, 17.15], [-3.1, 3.55, 17.21], [-6.13, 3.63, 19.43], [-3.23, 1.73, 19.9], [-6.22, 0.02, 19.87], [-7.76, -2.68, 7.24], [-1.56, 2.68, 7.24], [-6.21, 5.35, 7.24], [-0.01, -0.0, 9.03], [-0.01, 3.57, 9.69], [-6.2, -3.57, 10.24], [-1.55, 4.47, 12.16], [-7.74, -0.89, 12.16], [-9.29, -3.58, 12.16], [-6.19, -3.58, 14.06], [0.0, 0.0, 14.69], [-0.04, 3.61, 15.36], [-4.68, 6.27, 17.21], [-7.75, -4.44, 17.22], [-6.22, -1.85, 17.15], [-0.05, 3.6, 19.45], [-6.18, -3.43, 19.9], [-9.28, 5.36, 20.12], [-1.57, 8.04, 7.24], [-4.65, -2.68, 7.24], [-0.01, 5.35, 7.24], [-3.11, 5.36, 9.03], [-3.1, 8.93, 9.69], [-0.01, 7.15, 10.24], [-4.65, -0.89, 12.16], [-1.55, 9.83, 12.16], [-3.1, 7.15, 12.16], [0.0, 7.15, 14.06], [-3.1, 5.36, 14.69], [-3.11, -1.81, 15.36], [-7.8, 0.95, 17.14], [-1.53, 6.28, 17.21], [-9.29, 3.57, 17.22], [-3.12, 8.88, 19.45], [-9.18, 1.71, 19.89], [-3.11, 5.37, 20.06], [-6.19, -0.03, 33.12], [-4.99, 1.21, 30.95], [-6.66, 1.62, 29.87], [-6.18, -0.03, 28.78], [-4.99, 1.21, 26.65], [-6.18, -0.03, 24.52], [-6.65, 1.6, 23.41], [-4.98, 1.22, 22.35], [-3.33, 0.8, 33.12], [-2.13, 2.04, 30.95], [-3.8, 2.45, 29.87], [-3.32, 0.8, 28.78], [-2.13, 2.03, 26.65], [-3.33, 0.8, 24.53], [-3.77, 2.43, 23.42], [-2.07, 2.05, 22.4], [-4.04, -2.09, 33.12], [-2.85, -0.85, 30.95], [-4.51, -0.44, 29.87], [-4.04, -2.09, 28.78], [-2.84, -0.85, 26.65], [-4.05, -2.09, 24.52], [-4.54, -0.43, 23.42], [-2.86, -0.8, 22.38], [-0.47, 1.62, 33.12], [-8.56, -2.5, 30.95], [-0.94, 3.27, 29.87], [-0.46, 1.62, 28.78], [-8.56, -2.5, 26.65], [-0.45, 1.64, 24.55], [-0.9, 3.27, 23.44], [-8.51, -2.53, 22.38], [-1.18, 9.46, 33.12], [-9.28, 5.34, 30.95], [-1.66, 0.39, 29.87], [-1.18, 9.46, 28.78], [-9.27, 5.33, 26.65], [-1.2, 9.46, 24.55], [-1.67, 0.41, 23.47], [-9.28, 5.33, 22.48], [-1.9, 6.57, 33.12], [-0.7, 7.81, 30.95], [-2.37, 8.23, 29.87], [-1.89, 6.57, 28.78], [-0.7, 7.81, 26.65], [-1.9, 6.57, 24.51], [-2.39, 8.26, 23.44], [-0.76, 7.84, 22.4], [-6.9, -2.92, 33.12], [-5.7, -1.68, 30.95], [-7.37, -1.26, 29.87], [-6.9, -2.91, 28.78], [-5.7, -1.68, 26.65], [-6.88, -2.91, 24.53], [-7.35, -1.25, 23.42], [-5.7, -1.69, 22.35], [-7.62, 4.92, 33.12], [-6.42, 6.16, 30.95], [-8.09, -4.15, 29.87], [-7.61, 4.92, 28.78], [-6.42, 6.16, 26.65], [-7.6, 4.9, 24.55], [-8.05, -4.15, 23.47], [-6.43, 6.1, 22.4], [-8.33, 2.03, 33.12], [-7.13, 3.27, 30.95], [-8.8, 3.69, 29.87], [-8.32, 2.04, 28.78], [-7.13, 3.27, 26.65], [-8.32, 2.02, 24.53], [-8.81, 3.65, 23.46], [-7.17, 3.24, 22.38], [-9.05, -0.86, 33.12], [-7.85, 0.38, 30.95], [-0.23, 6.16, 29.87], [-9.04, -0.85, 28.78], [-7.85, 0.38, 26.65], [-9.03, -0.84, 24.51], [-0.23, 6.19, 23.42], [-7.87, 0.38, 22.35], [-4.76, 5.75, 33.12], [-3.56, 6.99, 30.95], [-5.23, 7.4, 29.87], [-4.75, 5.75, 28.78], [-3.56, 6.98, 26.65], [-4.74, 5.74, 24.51], [-5.25, 7.38, 23.42], [-3.59, 7.06, 22.38], [-5.47, 2.86, 33.12], [-4.28, 4.1, 30.95], [-5.94, 4.51, 29.87], [-5.47, 2.86, 28.78], [-4.27, 4.1, 26.65], [-5.46, 2.85, 24.51], [-5.96, 4.48, 23.44], [-4.32, 4.04, 22.38], [-2.61, 3.68, 33.12], [-1.42, 4.92, 30.95], [-3.09, 5.34, 29.87], [-2.61, 3.69, 28.78], [-1.41, 4.92, 26.65], [-2.6, 3.7, 24.51], [-3.08, 5.34, 23.36], [-1.34, 4.91, 22.38]], "largest_force_eV_per_A": 0.079}, "run_times": ["structure search with the learned potential PET-MAD and D3 (158 atoms): 264 s on 16 vCPUs (AMD EPYC).", "r²SCAN+rVV10 relaxation of a slab in our DFT code, 7 runs (54 to 158 atoms): 38 to 623 s each on 16 vCPUs (AMD EPYC, Intel Xeon).", "r²SCAN+rVV10 single point of a slab in our DFT code, 7 runs (54 to 158 atoms): 30 to 459 s each on 16 vCPUs (AMD EPYC, Intel Xeon)."]}